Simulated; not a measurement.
{"formula": "Y5PtGa2", "space_group": "Pbam", "property": "electric field gradients and quadrupole couplings", "method": {"name": "r²SCAN", "program": "dft", "known_error": "These runs use's own PAW data, which differ from the ground state's."}, "notes": ["The gradients are for atoms at rest. Vzz is the tensor's principal value of largest size. A coupling is the size of eQVzz/h, for the isotope's tabulated quadrupole moment Q (Stone, IAEA, INDC(NDS)-0833, 2021). A site's number counts its element's sites in the structure's order.", "Spin–orbit coupling is left out, which can move the gradients at and beside Pt. In our tests it moved some heavy elements' by next to nothing, and Bi's in Bi₂Se₃ by over half.", "We haven't compared a gradient at Pt with measurement, so the known error doesn't cover it."], "caution": "Some of these results are doubtful; see the notes after them.", "structure": {"cell": {"a": 7.336, "b": 12.278, "c": 4.557}, "sites": [["Y", "2a", 0, 0, 0], ["Y", "4g", 0.1572, 0.2873, 0], ["Y", "4h", 0.183, 0.5814, 0.5], ["Pt", "2c", 0, 0.5, 0], ["Ga", "4h", 0.067, 0.8326, 0.5]], "relaxed_in": "r²SCAN", "starting_structure": "a guess, made by putting other elements into a known structure and scaling its cell"}, "values": {"sites": {"Y1": {"Vzz_1e21_V_per_m2": 8.67, "asymmetry": 0.71}, "Y2": {"Vzz_1e21_V_per_m2": -3.35, "asymmetry": 0.21}, "Y3": {"Vzz_1e21_V_per_m2": 4.42, "asymmetry": 0.2}, "Pt": {"Vzz_1e21_V_per_m2": 24.2, "asymmetry": 0.75, "Vzz_axis": "along c"}, "Ga": {"Vzz_1e21_V_per_m2": 6.74, "asymmetry": 0.04, "isotope": "69Ga", "quadrupole_coupling_size_MHz": 27.8, "highest_NQR_line_MHz": 13.9}}}, "ground_state": {"method": "r²SCAN", "program": "dft", "energy_above_hull_meV_per_atom": 50, "magnetic_order": "none"}, "notes_on_the_results": {"notes": ["By Löwdin's projections in the DFT code, Pt's d orbitals hold 8.96 electrons, and dxy + dx²−y² − (dxz + dyz)/2 − dz² is +0.01, with z along the axis of Vzz. These counts move charge from anions to cations, so they compare only between sites with like neighbours, and to about 0.03 electron. A positive imbalance makes Vzz more positive, but uneven p orbitals, which aren't counted, often outweigh it.", "The gradient at Pt is what is left of large parts that cancel.", "At Y1, Y2, Y3 and Ga, a coarser mesh of k-points may change the gradient by up to a quarter, or by 0.04 × 10²¹ V/m² where it is small."]}, "run_times": {"this_property": ["r²SCAN single point with electric field gradients (16 atoms, 462 k-points): 52 s on 4 vCPUs (AMD EPYC).", "r²SCAN single point with electric field gradients on a coarser k-mesh as a check (16 atoms, 210 k-points): 59 s on 4 vCPUs (Intel Xeon).", "r²SCAN single point (16 atoms, 210 k-points): 32 s on 16 vCPUs (Intel Xeon).", "Together these used 16 vCPU-minutes."]}}